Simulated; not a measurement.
{"material": "amorphous Sn₄₂Si₂₄Zr₂₀In₁₄ oxide", "nominal_atomic_percent": {"In": 4.78, "O": 65.87, "Si": 8.19, "Sn": 14.33, "Zr": 6.83}, "how_its_cells_were_made": "The learned potential PET-MAD-S 1.6 cooled 6 melts of about 98 atoms (starting temperature 3400 to 4400 K) at 75 to 96 K/ps, with its pressure corrected to DFT's, to 45% of their starting temperature, and then to 300 K in a few ps. VASP, in r²SCAN+rVV10 without spin, then relaxed each glass's atoms and volume at 0 K. Springs kept the hot anions from pairing. So fast a quench leaves more disorder than a real glass has, and the composition may really crystallise or unmix.", "cell": "Number 2 of 6. One cell's values scatter about the glass's.", "atoms_in_the_cell": {"In": 6, "O": 65, "Si": 8, "Sn": 14, "Zr": 6}, "structure": {"method": "A learned potential's quench, last relaxed in r²SCAN+rVV10 by our DFT code.", "cubic_cell_side_angstrom": 10.688, "positions_angstrom": {"In": [[2.04, 7.92, 10.25], [9.75, 10.18, 1.6], [9.89, 7.14, 1.05], [7.21, 9.23, 9.82], [6.6, 0.82, 2.99], [6.46, 9.45, 6.6]], "O": [[7.82, 1.01, 9.89], [0.45, 1.58, 4.33], [5.62, 9.41, 0.69], [7.85, 9.88, 2.78], [1.38, 5.4, 4.88], [3.91, 6.96, 10.25], [2.39, 3.82, 6.9], [4.73, 3.79, 5.57], [4.57, 0.32, 3.02], [8.44, 5.04, 2.92], [5.1, 9.03, 4.87], [5.37, 9.06, 8.66], [5.91, 5.19, 8.36], [0.7, 8.75, 1.21], [10.51, 10.62, 6.16], [2.46, 5.1, 0.94], [0.02, 7.66, 5.39], [0.42, 6.76, 10.06], [6.02, 3.06, 9.86], [9.98, 3.92, 4.61], [6.52, 7.16, 10.05], [6.46, 7.54, 2.84], [0.41, 5.95, 7.43], [2.55, 7.68, 4.5], [8.71, 3.76, 8.8], [0.84, 3.86, 9.77], [5.99, 1.29, 1.11], [4.3, 1.07, 9.78], [0.72, 6.59, 2.69], [3.49, 8.48, 1.9], [8.99, 5.5, 0.12], [3.07, 1.78, 5.61], [4.63, 2.49, 7.7], [7.31, 3.56, 5.66], [7.89, 8.67, 5.14], [8.36, 1.91, 3.51], [0.35, 3.86, 2.11], [5.92, 1.39, 4.96], [1.99, 0.13, 7.64], [2.34, 3.29, 3.63], [3.76, 6.48, 6.5], [4.16, 5.94, 3.11], [0.32, 8.67, 7.74], [2.87, 8.12, 8.12], [0.01, 9.8, 3.56], [9.06, 7.54, 3.05], [6.3, 7.31, 6.95], [8.11, 9.21, 7.88], [2.82, 9.83, 10.28], [4.71, 10.63, 6.83], [7.83, 3.22, 0.79], [10.4, 2.65, 6.83], [5.96, 5.49, 1.08], [8.82, 8.86, 0.35], [8.73, 6.12, 5.73], [2.15, 10.12, 4.79], [10.36, 0.37, 8.85], [2.42, 2.43, 0.74], [6.01, 3.4, 3.31], [10.18, 1.49, 1.54], [8.05, 1.26, 6.93], [8.5, 6.25, 8.26], [6.14, 5.92, 4.87], [3.51, 3.79, 9.63], [2.15, 0.15, 2.17]], "Si": [[5.96, 3.02, 4.88], [4.53, 2.61, 9.29], [6.94, 2.05, 0.1], [3.68, 2.97, 6.51], [7.77, 8.42, 3.52], [2.21, 3.84, 10.63], [0.48, 10.3, 7.67], [0.63, 0.01, 4.77]], "Sn": [[10.24, 5.22, 9.1], [4.5, 7.13, 4.75], [9.14, 1.84, 8.48], [2.22, 5.18, 2.89], [4.04, 0.15, 4.95], [3.66, 10.18, 8.49], [9.19, 3.27, 2.26], [1.34, 2.01, 2.31], [3.94, 10.53, 1.13], [1.12, 3.42, 5.44], [5.17, 7.46, 1.05], [1.74, 8.73, 2.96], [6.44, 5.32, 2.99], [10.05, 6.04, 4.22]], "Zr": [[1.7, 7.13, 6.52], [9.25, 7.77, 6.95], [4.79, 7.04, 8.35], [8.94, 2.22, 5.46], [7.16, 5.17, 10.05], [7.09, 5.46, 6.69]]}}, "density": {"method": "The volume that VASP's r²SCAN+rVV10 gave after the learned potential's quench.", "known_error": "It was 4% from the measured density (root mean square) in 45 oxide glasses and dense films.", "g_per_cm3": 5.66}, "thermal_conductivity": {"method": "Calculated by the harmonic theory of Allen and Feldman, in r²SCAN+rVV10 without spin, by our plane-wave PAW DFT code. That relaxed the cell's atoms again at its volume, to 0.003 eV/Å, and found its force constants by perturbation theory, at 500 eV and Γ. They were interpolated to 4×4×4 wavevectors, with the long-ranged forces of the Born charges. A mode's diffusivity sums its couplings to the others by the heat flux, and we gave that sum's delta function a Gaussian's standard deviation of 1.2 meV, which is four spacings of the lower half of the modes. The modes have Bose–Einstein statistics, and the structure is frozen at every temperature. Anharmonicity, the long free paths of sound waves, any electrons' heat and a film's interfaces are left out.", "known_error": "It usually reads low, and it failed its check on films. For about 55 bulk oxide glasses at room temperature, it gave a median 0.8 of the measured value, and 0.65 to 1.1 for eight in ten. About a quarter of those were measured as diffusivities, which we multiplied by our own heat capacities. For 19 oxide and nitride films the median was 0.8 too, but that range was 0.5 to 1.6, and it predicted the changes between one laboratory's films no better than assuming none. In–Zn and In–Ga–Zn oxides read 0.45 to 0.75, and no oxide of Hf or Zr could be checked. Other temperatures are nearly unchecked, and the cold values can be much lower still, as Si₃N₄'s was at 100 K.", "at_300_k_w_per_m_k": 0.785, "along_x_y_and_z_at_300_k_w_per_m_k": [0.822, 0.697, 0.836], "by_temperature_w_per_m_k": {"100 K": 0.41, "150 K": 0.557, "200 K": 0.661, "250 K": 0.734, "300 K": 0.785, "400 K": 0.849, "500 K": 0.885, "600 K": 0.906}}, "dielectric_response": {"method": "Perturbation theory in r²SCAN+rVV10 by our DFT code, on a shifted 2×2×2 mesh, with the ions' part from the harmonic modes at Γ. One soft mode can dominate that part in a cell.", "known_error": "These weren't themselves checked against measurements. In 356 oxide cells both constants were a median 2% above those of a method in VASP, whose static constant erred by about 25% against measured oxides. That one was 1.6 to 1.8 times too high for five of nine films with much La or Zr, and only 0.4 to 0.6 of the four highest measured constants, those of Nb₂O₅, SrTa₂O₆, LaLuO₃ and a bismuth borate.", "electronic_dielectric_constant": 3.93, "static_dielectric_constant": 16.2, "mean_born_charges_e": {"In": 3.37, "O": -2.07, "Si": 3.41, "Sn": 4.14, "Zr": 4.82}}, "run_times": ["r²SCAN+rVV10 relaxation, perturbation theory with a field and Allen–Feldman sums in our DFT code (99 atoms): 648 s on 16 vCPUs (AMD EPYC)."]}